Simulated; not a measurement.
{"formula": "AgFeF5", "space_group": "C2/c", "property": "Bader charges", "method": {"name": "r²SCAN+U (U = 2.5 eV on Fe), with Bader's analysis of the density", "program": "our DFT code", "known_error": "In our tests on over 100 crystals, our DFT code's and VASP's mean charges of an element differed by 0.01 e in the median, and by about 0.3 e at most, in perchlorates, where our DFT code's match a calculation with all the electrons."}, "notes": ["Sites are numbered by element in the order of the structure's list, and are given only where an element's atoms differ by 0.05 e or more.", "A Bader charge is not an oxidation state: in a salt it's usually smaller, and in an alloy it also counts how the atoms share the space.", "Our own script averages the atoms' charges, and gives any maximum of the density on a bond between two like atoms of a non-metal or metalloid to those atoms.", "The remaining notes are on the crystal's structure and ground state.", "r²SCAN+U can choose the wrong magnetic order, or give one to a crystal that really has none."], "caution": "The crystal's structure or ground state is in some doubt; see the notes after the results.", "values": {"mean_charges_e": {"Ag": 1.32, "Fe": 2.17, "F": -0.7}, "charges_of_unlike_sites_e": {"F1": -0.74, "F2": -0.68, "F3": -0.69}, "mean_basin_volumes_Å3": {"Ag": 16.2, "Fe": 7.1, "F": 15.1}}, "structure": {"cell": {"a": 7.322, "b": 7.829, "c": 7.677, "beta": 115.61}, "sites": [["Ag", "4a", 0, 0, 0], ["Fe", "4b", 0, 0.5, 0], ["F", "4e", 0, 0.4649, 0.25], ["F", "8f", 0.0289, 0.2608, 0.9776], ["F", "8f", 0.2086, 0.0273, 0.3774]], "relaxed_in": "r²SCAN+U (U = 2.5 eV on Fe)", "starting_structure": "a calculated one, made by putting other elements into a structure from the Materials Project or the Crystallography Open Database and relaxing it with the learned potential PET-OMat"}, "ground_state": {"method": "r²SCAN+U", "program": "our DFT code", "energy_above_hull_meV_per_atom": 19, "magnetic_order": "antiferromagnetic"}, "notes_on_the_results": {"notes": ["The remaining notes are on the crystal's structure and ground state.", "The crystal has moments on Ag, which has no U, and in our tests on such compounds the gap in r²SCAN+U was typically a third of HSE06's."]}, "run_times": {"this_property": ["Our DFT code, r²SCAN+U single point with Bader charges (14 atoms, 243 k-points, spin-polarised): 38 s on 16 vCPUs (AMD EPYC)."]}}